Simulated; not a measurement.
{"formula": "Ni2FeTi3(PO4)6", "space_group": "R3", "property": "band gap", "method": {"name": "HSE06, without phonons or spin–orbit coupling", "program": "dft", "known_error": "In our tests on 44 magnetic insulators of 3d metals, HSE06 missed the measured gap, mostly an edge of absorption, by 0.7 eV on average, and was usually too wide."}, "notes": ["The least direct gap is taken within one spin.", "HSE06 can hold up moments and open a false gap in a compound that is really a metal, as many with one d electron or a mixed valence are.", "Coordinates of k are in the reciprocal axes of the conventional cell.", "The remaining notes are on the crystal's structure and ground state.", "r²SCAN+U can choose the wrong magnetic order, or give one to a crystal that really has none."], "caution": "The crystal's structure or ground state is in some doubt; see the notes after the results.", "values": {"band_gap_eV": 0.94, "gap_type": "indirect", "valence_top_at": "zone-boundary point k = (0, 0, 1.5)", "conduction_bottom_at": "Γ", "least_direct_gap_eV": 0.97, "least_direct_gap_at": "Γ", "sizes_of_the_largest_moments_within_atomic_spheres_μB": {"Fe": 3.45, "Ni": 1.77}}, "structure": {"cell": {"a": 8.585, "c": 20.323}, "sites": [["Ni", "3a", 0, 0, 0.0002], ["Ni", "3a", 0, 0, 0.4978], ["Fe", "3a", 0, 0, 0.1402], ["Ti", "3a", 0, 0, 0.3507], ["Ti", "3a", 0, 0, 0.642], ["Ti", "3a", 0, 0, 0.8547], ["P", "9b", 0.0352, 0.3672, 0.9115], ["P", "9b", 0.0406, 0.6712, 0.4137], ["O", "9b", 0.0008, 0.8093, 0.8089], ["O", "9b", 0.0058, 0.1925, 0.3054], ["O", "9b", 0.0172, 0.1798, 0.9233], ["O", "9b", 0.0184, 0.8384, 0.4222], ["O", "9b", 0.1244, 0.4539, 0.8486], ["O", "9b", 0.1636, 0.6978, 0.3549], ["O", "9b", 0.1629, 0.6912, 0.7342], ["O", "9b", 0.1631, 0.4925, 0.2418]], "relaxed_in": "r²SCAN+U (U = 2.4 eV on Ni, 2.5 eV on Fe and 1.4 eV on Ti)", "starting_structure": "a calculated one from the Materials Project"}, "ground_state": {"method": "r²SCAN+U", "program": "dft", "energy_above_hull_meV_per_atom": 29, "band_gap_eV": 0.46, "magnetic_order": "ferrimagnetic", "kind_of_order_is_decided_in_this_method": false}, "notes_on_the_results": {"notes": ["Both edges belong to the spin of the positive moments.", "The remaining notes are on the crystal's structure and ground state.", "The magnetic order is undecided, since the lowest states are too close to rank with confidence."]}, "run_times": {"this_property": ["HSE06 single point with band energies, 2 runs (36 atoms, 16 k-points, bands at 3 k-points, spin-polarised): 2.0 to 2.5 min each on 16 vCPUs (AMD EPYC).", "PBEsol+U single point, 2 runs (36 atoms, 9 k-points, spin-polarised): 22 to 26 s each on 4 vCPUs (AMD EPYC).", "PBEsol+U search for the lowest filling of the orbitals (36 atoms, 9 k-points, spin-polarised, light settings): 6.5 min on 4 vCPUs (AMD EPYC).", "Together these used 1.7 vCPU-hours."]}}